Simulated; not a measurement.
{"formula": "CaIn6Bi2", "space_group": "C2/m", "property": "relaxed structure and formation energy", "method": {"name": "r²SCAN+rVV10", "program": "dft"}, "notes": ["The values with spin–orbit coupling rest on a further run, with no atom moved. All the others leave it out.", "The hull is built from a list of measured and predicted phases of these elements, in the same method. Most of those were relaxed by a learned potential and then loosely by DFT, which in a few left the potential's cell as it was.", "Without spin–orbit coupling, which lowers free atoms of Tl, Pb, Bi and Po, the cohesive energy is too high.", "The states at the Fermi level are averaged over about 0.1 eV.", "A label such as In1 counts that element's sites, in the structure's order.", "The formation energy is relative to fcc Ca, fcc In and rhombohedral Bi.", "Our list of phases has no other structure of this formula, so none was compared."], "caution": "Some of these results are doubtful; see the notes after them.", "structure": {"cell": {"a": 13.482, "b": 4.573, "c": 8.339, "beta": 89.28}, "sites": [["Ca", "2a", 0, 0, 0], ["In", "4i", 0.1509, 0, 0.7008], ["In", "4i", 0.189, 0, 0.3549], ["In", "4i", 0.3199, 0, 0.0399], ["Bi", "4i", 0.4559, 0, 0.7167]], "relaxed_in": "r²SCAN+rVV10", "before_relaxation": {"source": "a calculated one from the Alexandria database", "space_group": "C2/m", "cell": {"a": 13.565, "b": 4.867, "c": 8.091, "beta": 104.41}, "sites": [["Ca", "2a", 0, 0, 0], ["In", "4i", 0.1163, 0, 0.6685], ["In", "4i", 0.2245, 0, 0.3492], ["In", "4i", 0.3224, 0, 0.0067], ["Bi", "4i", 0.4486, 0, 0.6842]]}}, "values": {"formation_energy_eV_per_atom": -0.168, "energy_above_hull_meV_per_atom": 65, "cohesive_energy_eV_per_atom": 2.74, "band_gap_eV": 0.0, "states_at_fermi_level_per_eV_per_atom": 0.37, "unenhanced_sommerfeld_coefficient_mJ_per_K2_per_mol_of_atoms": 0.88, "density_g_per_cm3": 7.41, "volume_Å3_per_atom": 28.56, "magnetic_order": "none", "formation_energy_with_spin_orbit_eV_per_atom": -0.168, "band_gap_with_spin_orbit_eV": 0.0, "states_at_fermi_level_with_spin_orbit_per_eV_per_atom": 0.4, "dimensions_of_bonding": 3, "is_polar": false, "nearest_neighbours_Å": {"In–In": 2.92, "In–Bi": 3.07, "Ca–In": 3.2}, "neighbours": {"Ca": "8 In (2 at 3.20, 4 at 3.35 and 2 at 3.93 Å) and 4 Bi at 3.35 Å", "In1": "6 In (5 at 2.92 to 3.18 and 1 at 3.65 Å), 1 Ca at 3.20 Å and 2 Bi at 3.49 Å", "In2": "6 In (4 at 2.92 to 3.17 and 2 at 3.73 Å), 2 Bi at 3.07 Å and 1 Ca at 3.93 Å", "In3": "6 In (5 at 3.04 to 3.18 and 1 at 3.65 Å), 2 Bi at 3.24 and 3.66 Å and 2 Ca at 3.35 Å", "Bi": "6 In at 3.07 to 3.66 Å and 2 Ca at 3.35 Å"}, "shortest_distances_of_other_pairs_Å": {"Bi–Bi": 3.79}, "lowest_mixture_of_other_formulas": [{"formula": "In", "share_of_atoms": 0.533}, {"formula": "Ca5In2Bi6", "space_group": "Pbam", "share_of_atoms": 0.289, "formation_energy_eV_per_atom": -0.781, "structure_is_by_analogy": true}, {"formula": "InBi", "space_group": "F-43m", "share_of_atoms": 0.178, "formation_energy_eV_per_atom": -0.04, "structure_is_from": "the Materials Project"}], "energy_above_that_mixture_meV_per_atom": 65}, "notes_on_the_results": {"notes": ["DFT reaches this structure both by itself and after a learned potential has taken the relaxation's first steps. No distortion of lower symmetry was looked for, except any that an order of spins or orbitals brings, so the crystal may be unstable against one.", "The crystal's relaxation moved far from the starting structure.", "The InBi in the mixture lies 13 meV per atom below a measured form, which is in space group P4/nmm (COD 9008957).", "No moments survive from a start with parallel spins."], "on_the_method": {"known_error": "On compounds with a large volume per atom in our tests, it missed measured formation enthalpies by 0.06 eV per atom and volumes by 1.7% on average. Its competing phases and elements may have used any of our builds. Put on one zero, their energies agreed within 0.13 meV per atom in nine of ten, but about one magnetic run in fifty ended in another state."}}, "run_times": {"relaxation_and_ground_state": ["The learned potential PET-MAD, first guess at the structure, which DFT may not use (9 atoms): 15 s on 4 vCPUs (Intel Xeon).", "r²SCAN+rVV10 single point, 3 runs (9 atoms): from 14 s (144 k-points, light settings) to 31 s (36 k-points, spin-polarised) on 4 vCPUs (Intel Xeon), summing to 68 s.", "r²SCAN+rVV10 single point, 2 runs (9 atoms): 5 s (144 k-points, spin-polarised, light settings) and 6 s (384 k-points) on 16 vCPUs (AMD EPYC).", "r²SCAN+rVV10 relaxation, 5 runs (9 atoms): from 15 s (72 k-points, 7 steps) to 68 s (144 k-points, 10 steps) on 16 vCPUs, summing to 2.6 min.", "r²SCAN+rVV10 single point with band energies (9 atoms, 162 k-points, bands at 239 k-points): 22 s on 16 vCPUs (Intel Xeon).", "r²SCAN+rVV10 single point with density of states (9 atoms, 96 k-points, 768-point k-mesh for the density of states): 8 s on 16 vCPUs (AMD EPYC).", "r²SCAN+rVV10+SOC single point with density of states (9 atoms, 96 k-points, 768-point k-mesh for the density of states): 28 s on 16 vCPUs (AMD EPYC).", "Together these used 66 vCPU-minutes."]}}